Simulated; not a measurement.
{"formula": "MgS", "space_group": "Pmmn", "property": "refractive index and optical absorption", "method": {"name": "r²SCAN by independent particles, moved to HSE06's gap, without excitons, local fields, phonons or spin–orbit coupling", "program": "dft", "known_error": "In our tests on 54 crystals with direct gaps over 1.2 eV, it missed the refractive index measured below the gap by 3% on average, while Abbe numbers were about a quarter too high, and absorption near the edge was often only half the measured."}, "notes": ["The remaining notes are on the crystal's structure and ground state.", "The gap in r²SCAN is typically 20 to 30% too narrow, by our tests."], "structure": {"origin_choice": 2, "cell": {"a": 4.044, "b": 12.424, "c": 5.827}, "sites": [["Mg", "2a", 0.25, 0.25, 0.0772], ["Mg", "4e", 0.25, 0.599, 0.4273], ["S", "2b", 0.25, 0.75, 0.1599], ["S", "4e", 0.25, 0.0948, 0.3333]], "relaxed_in": "r²SCAN", "starting_structure": "a calculated one from the Alexandria database"}, "values": {"refractive_index_at_long_wavelengths": 1.92, "electronic_permittivity": 3.68, "refractive_index_at_589_nm": 1.97, "refractive_index_at_589_nm_by_polarisation": {"along a": 1.97, "along b": 2.0, "along c": 1.95}, "birefringence_at_long_wavelengths": 0.041, "birefringence_at_589_nm": 0.046, "abbe_number": 24, "onset_of_direct_absorption_at_1_per_μm_eV": 4.54, "onset_above_band_gap_eV": 0.1, "onset_of_direct_absorption_at_10_per_μm_eV": 5.34, "direct_absorption_at_589_nm_per_μm": 0, "efficiency_of_an_ideal_solar_cell_0.5_μm_thick_by_direct_absorption_percent": 0.0}, "measured": ["Measured on MgS (rock salt, Fm-3m): electronic permittivity 5.1.", "Measured on MgS (rock-salt, Fm-3m): electronic permittivity 5.11.", "Measured on MgS (Fm-3m): refractive index 2.268 (at 589 nm, 298 K).", "Measured on MgS (Fm-3m): refractive index 2.271 (at 589 nm, 298 K).", "Measured on MgS (B1, Fm-3m): refractive index 2.271 (at 589 nm).", "Measured on MgS (halite structure, Fm-3m): refractive index 2.27 (at 589 nm)."], "ground_state": {"method": "r²SCAN", "program": "dft", "energy_above_hull_meV_per_atom": 103, "magnetic_order": "none"}, "notes_on_the_results": {"notes": ["Every transition is moved up by 0.42 eV, which makes the least direct gap 4.44 eV, as in HSE06. That is also its band gap.", "The transition across r²SCAN's least direct gap, at Γ, is allowed: its Kane energy 2|p|²/m is 3.12 eV, as a mean over polarisations (9.4 along a, 0.00 along b and 0.00 along c). That is summed over the 2 transitions within about 0.03 eV of the lowest.", "Some polarisation reaches 1 per μm at 4.45 eV, and at 4.62 eV all of them do, a spread of 0.17 eV. By axis, it is first reached at 4.45 eV along a, 4.62 eV along b and 4.62 eV along c.", "Up to 11 eV, the mean ε₂, smoothed by 0.1 eV, has peaks of 7.8 at 6.8 eV and 7.5 at 8.5 eV.", "The onsets share the error of HSE06's gap. In our tests on crystals other than halides to which it gave 4 to 6 eV, HSE06 missed 14 measured band gaps by 0.4 eV on average, nearly always too narrow, and 28 edges of absorption by as much, either way.", "The remaining notes are on the crystal's structure and ground state.", "The crystal lies 103 meV per atom above another structure of this formula, a measured one (COD 9008672) in space group Fm-3m."]}, "run_times": {"this_property": ["HSE06 single point with band energies (12 atoms, 30 k-points, bands at 6 k-points): 11 s on 16 vCPUs (AMD EPYC).", "r²SCAN single point with independent-particle optics (12 atoms, 64 k-points, 102 bands, k·p interpolation between the k-points): 74 s on 4 vCPUs (AMD EPYC).", "r²SCAN single point with independent-particle optics (12 atoms, 64 k-points, 1 k-point for the optics, 28 empty bands): 15 s on 4 vCPUs (AMD EPYC).", "Together these used 8.9 vCPU-minutes."]}}